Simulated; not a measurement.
{"formula": "Au8Ga2Sn", "space_group": "C2/m", "property": "electric field gradients and quadrupole couplings", "method": {"name": "r²SCAN", "program": "dft", "known_error": "These runs use's own PAW data, which differ from the ground state's."}, "notes": ["The gradients are for atoms at rest. Vzz is the tensor's principal value of largest size. A coupling is the size of eQVzz/h, for the isotope's tabulated quadrupole moment Q (Stone, IAEA, INDC(NDS)-0833, 2021). A site's number counts its element's sites in the structure's order.", "Spin–orbit coupling is left out, which can move the gradients at and beside Au and Sn. In our tests it moved some heavy elements' by next to nothing, and Bi's in Bi₂Se₃ by over half."], "caution": "Some of these results are doubtful; see the notes after them.", "structure": {"cell": {"a": 8.47, "b": 10.819, "c": 4.828, "beta": 110.51}, "sites": [["Au", "4g", 0, 0.2608, 0], ["Au", "4i", 0.3407, 0, 0.0586], ["Au", "8j", 0.1805, 0.1356, 0.5444], ["Ga", "4h", 0, 0.3584, 0.5], ["Sn", "2a", 0, 0, 0]], "relaxed_in": "r²SCAN", "starting_structure": "a calculated one from the Alexandria database"}, "values": {"sites": {"Au1": {"Vzz_1e21_V_per_m2": 16.4, "asymmetry": 0.45, "Vzz_axis": "at 58° to its shortest bond (to Ga)", "isotope": "197Au", "quadrupole_coupling_size_MHz": 217, "highest_NQR_line_MHz": 112}, "Au2": {"Vzz_1e21_V_per_m2": -13.9, "asymmetry": 0.94, "Vzz_axis": "at 36° to its shortest bond (to Ga)", "isotope": "197Au", "quadrupole_coupling_size_MHz": 184, "highest_NQR_line_MHz": 105}, "Au3": {"Vzz_1e21_V_per_m2": 15.1, "asymmetry": 0.86, "Vzz_axis": "at 45° to its shortest bond (to Ga)", "isotope": "197Au", "quadrupole_coupling_size_MHz": 200, "highest_NQR_line_MHz": 112}, "Ga": {"Vzz_1e21_V_per_m2": -4.97, "asymmetry": 0.56, "isotope": "69Ga", "quadrupole_coupling_size_MHz": 20.6, "highest_NQR_line_MHz": 10.8}, "Sn": {"Vzz_1e21_V_per_m2": 12.5, "asymmetry": 0.53}}}, "ground_state": {"method": "r²SCAN", "program": "dft", "energy_above_hull_meV_per_atom": 56, "magnetic_order": "none"}, "notes_on_the_results": {"notes": ["By Löwdin's projections in the DFT code, Au1's d orbitals hold 9.70 electrons, and dxy + dx²−y² − (dxz + dyz)/2 − dz² is −0.06, with z along the axis of Vzz; Au2's d orbitals hold 9.66 electrons, and dxy + dx²−y² − (dxz + dyz)/2 − dz² is +0.06, with z along the axis of Vzz; Au3's d orbitals hold 9.71 electrons, and dxy + dx²−y² − (dxz + dyz)/2 − dz² is −0.01, with z along the axis of Vzz. These counts move charge from anions to cations, so they compare only between sites with like neighbours, and to about 0.03 electron. A positive imbalance makes Vzz more positive, but uneven p orbitals, which aren't counted, often outweigh it.", "The gradient at Au1, Au2 and Au3 is less sure than the known error says. Those of linear gold(I) were 11 to 38% too small, and those of square-planar gold(III) up to 1.9 mm/s off, most of all where the measured one is near zero.", "At Ga and Sn, a coarser mesh of k-points may change the gradient by up to a quarter, or by 0.04 × 10²¹ V/m² where it is small.", "Where the asymmetry is near 1, Vzz's sign and axis say little."]}, "run_times": {"this_property": ["r²SCAN single point with electric field gradients (11 atoms, 924 k-points): 53 s on 16 vCPUs (Intel Xeon).", "r²SCAN single point with electric field gradients on a coarser k-mesh as a check (11 atoms, 490 k-points): 96 s on 4 vCPUs (Intel Xeon).", "r²SCAN single point (11 atoms, 480 k-points): 17 s on 16 vCPUs (AMD EPYC).", "Together these used 25 vCPU-minutes."]}}